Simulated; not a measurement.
{"formula": "Ag2CdSiS4", "space_group": "I-42m", "property": "second-order optical susceptibility", "method": {"name": "r²SCAN perturbation theory to third order, for the electrons at low frequency with the ions held", "program": "The DFT code, with our own scripts for the figures over directions", "known_error": "In our tests on CdTe, ZnGeP₂, GaAs and ZnO, whose gaps in r²SCAN are under 1.5 eV, the largest entries were 1.2, 1.2, 1.35 and 3.2 times those measured with infrared light (ZnO's by Zu et al., arXiv:2304.14532), and a smaller entry was far rougher."}, "notes": ["The response has local fields but no excitons, and keeps r²SCAN's own gap, which is about 1.4 eV on its k-mesh, though a mesh can miss the band edges.", "d is half of χ⁽²⁾, in Voigt's notation with x, y and z along a, b and c. Symmetry, and Kleinman's at low frequency, gives the entries that aren't listed, and all change sign in the inverted crystal.", "A powder's d is Kurtz and Perry's root mean square over orientations, which ignores phase matching. The largest d is a size, without its sign.", "A direction in square brackets is a lattice vector's.", "The remaining notes are on the crystal's structure and ground state.", "r²SCAN puts Cu's and Ag's filled d levels too high, so such a compound's gap is typically 0.6 to 1.1 eV too narrow, and can close."], "caution": "The crystal's structure or ground state is in some doubt; see the notes after the results.", "structure": {"cell": {"a": 5.548, "c": 11.576}, "sites": [["Ag", "4d", 0, 0.5, 0.25], ["Cd", "2a", 0, 0, 0], ["Si", "2b", 0, 0, 0.5], ["S", "8i", 0.2173, 0.2173, 0.3884]], "relaxed_in": "r²SCAN", "starting_structure": "a calculated one, made by putting other elements into a structure from the Materials Project or the Crystallography Open Database and relaxing it with the learned potential PET-OMat"}, "values": {"powder_d_pm_per_V": 5.88, "largest_d_with_pump_and_harmonic_polarised_alike_pm_per_V": 8.03, "light_polarised_for_that_d": "along [221]", "d_pm_per_V": {"d14": -6.96}, "refractive_indices_for_light_polarised": {"across c": 2.41, "along c": 2.444}, "miller_ratio_pm_per_V": 0.051}, "ground_state": {"method": "r²SCAN", "program": "dft", "energy_above_hull_meV_per_atom": 14, "magnetic_order": "none"}, "notes_on_the_results": {"notes": ["Miller's ratio is the powder's d over the cube of the mean linear susceptibility. The run bounds its own numerical error at 0.01 pm/V in an entry of d.", "The remaining notes are on the crystal's structure and ground state.", "The crystal lies 14 meV per atom above another structure of this formula, one built by analogy with a form of Li₂CdSiS₄, in space group Pmn2_1."]}, "run_times": {"this_property": ["r²SCAN DFPT Raman tensors and χ⁽²⁾ with their ground state (8 atoms, 4×4×4 k-mesh, 8×8×8 k-mesh for the density and further k-points of its own for the field's response): 3.6 min on 16 vCPUs (AMD EPYC)."]}}